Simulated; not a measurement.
{"formula": "Ca3B2N4", "space_group": "Pnnm", "property": "self-trapping of a carrier as a small polaron", "of": {"carrier": "electron"}, "method": {"name": "r²SCAN supercell at one k-point, searched from several distortions in PBEsol, with the carrier's self-interaction avoided by taking its energy from an orbital of the distorted, neutral cell and its forces from a run with a twentieth of it", "program": "VASP 6.6.1, with our DFT code for the permittivities", "known_error": "In 34 cases in oxides and halides, of which only three were free holes, it agreed with measurement on whether a carrier traps itself."}, "notes": ["Only a few of the crystal's bonds and sites were distorted, so a trap elsewhere isn't ruled out.", "The remaining notes are on the crystal's structure and ground state.", "The gap in r²SCAN is typically 20 to 30% too narrow, by our tests."], "caution": "Some of these results are doubtful; see the notes after them.", "values": {"trapping_energy_eV": 0.0}, "structure": {"cell": {"a": 7.354, "b": 10.429, "c": 10.191}, "sites": [["Ca", "2a", 0, 0, 0], ["Ca", "2b", 0, 0, 0.5], ["Ca", "2c", 0, 0.5, 0], ["Ca", "4g", 0.2471, 0.2416, 0], ["Ca", "8h", 0.0096, 0.7394, 0.2536], ["B", "4g", 0.259, 0.7399, 0], ["B", "8h", 0.238, 0.0043, 0.2553], ["N", "4g", 0.0773, 0.7457, 0], ["N", "4g", 0.4392, 0.728, 0], ["N", "8h", 0.2067, 0.1031, 0.1762], ["N", "8h", 0.2337, 0.4082, 0.1602]], "relaxed_in": "r²SCAN", "starting_structure": "a calculated one from the Alexandria database"}, "ground_state": {"method": "r²SCAN", "program": "our DFT code", "energy_above_hull_meV_per_atom": 0, "magnetic_order": "none"}, "notes_on_the_results": {"notes": ["The supercell has 108 atoms, and its images lie 12.6 Å apart. In that cell, at one mean-value k-point, away from Γ, VASP relaxed four starting distortions with PBEsol, in which none bound the electron, and then the likeliest of them with r²SCAN. In r²SCAN, at that k-point, the undistorted cell's lowest empty orbital is 51% on N and 49% on Ca, counting only what lies within spheres about the atoms, which would miss much of it if it is s-like.", "No self-trapped electron was found. From the likeliest starting structure it spread too far to count as localised in both functionals, even when the forces that it exerts on the atoms were artificially increased. So the trapping energy is given as 0. A large polaron, wider than the cell, isn't ruled out.", "A starting distortion around a single atom was calculated for Ca, and for no other element. A lower state may have been missed, since the starting structures covered three of the five sites of Ca.", "Another form of this crystal is 3 meV per atom lower, so this one may be unstable to a distortion that this supercell can't hold."]}, "run_times": {"this_property": ["Our DFT code, r²SCAN single point (54 atoms, 3×3×3 k-mesh): 15 s on 16 vCPUs (AMD EPYC).", "Our DFT code, r²SCAN DFPT Γ-point phonons, permittivity and Born charges with their ground state (54 atoms, 24 k-points, further k-points of its own for the field's response): 4.8 min on 16 vCPUs (AMD EPYC).", "pydefect, finite-size charge corrections: 2 s on 4 vCPUs (AMD EPYC)."]}}